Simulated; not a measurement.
{"formula": "MnF2", "space_group": "Pa-3", "property": "relaxed structure and formation energy", "method": {"name": "r²SCAN+U (U = 1.7 eV on Mn)", "program": "dft", "known_error": "On oxides and halides with a U in our tests, it missed measured formation enthalpies by 0.03 eV per atom and volumes by 1% on average. Its competing phases and elements may have used any of our builds. Put on one zero, their energies agreed within 0.13 meV per atom in nine of ten, but about one magnetic run in fifty ended in another state."}, "notes": ["A learned potential took the relaxation's first steps, and DFT finished it. No distortion of lower symmetry was looked for, except any that an order of spins or orbitals brings, so the crystal may be unstable against one.", "The hull is built from a list of measured and predicted phases of these elements, in the same method. Most of those were relaxed by a learned potential and then loosely by DFT, which in a few left the potential's cell as it was.", "The energies of the metals with a U, and of O₂, F₂ and Cl₂, each have a shift that is fitted to measured formation enthalpies.", "In our tests on fluorides of Cr and Co, the method favoured the metal's higher valence by about 0.2 eV per metal atom, which bears on the energy above the hull.", "The formation energy is relative to Mn's fitted energy and F₂'s fitted energy.", "In our tests on five chlorides and bromides, the gap in r²SCAN with a U was up to 1.5 eV too narrow. We have tested no fluoride, whose gap may be several eV too narrow.", "r²SCAN+U can choose the wrong magnetic order, or give one to a crystal that really has none."], "caution": "Some of these results are doubtful; see the notes after them.", "structure": {"cell": {"a": 5.245}, "sites": [["Mn", "4a", 0, 0, 0], ["F", "8c", 0.3363, 0.3363, 0.3363]], "relaxed_in": "r²SCAN+U (U = 1.7 eV on Mn)", "before_relaxation": {"source": "a calculated one from the Alexandria database", "space_group": "Pa-3", "cell": {"a": 5.316}, "sites": [["Mn", "4a", 0, 0, 0], ["F", "8c", 0.3362, 0.3362, 0.3362]]}}, "values": {"formation_energy_eV_per_atom": -2.945, "energy_above_hull_meV_per_atom": 8, "band_gap_eV": 3.52, "gap_is_direct": false, "least_direct_gap_eV": 3.55, "density_g_per_cm3": 4.28, "volume_Å3_per_atom": 12.02, "magnetic_order": "antiferromagnetic", "kind_of_order_is_decided_in_this_method": true, "net_moment_μB_per_formula_unit": 0.0, "dimensions_of_bonding": 3, "is_polar": false, "nearest_neighbours_Å": {"Mn–F": 2.14}, "neighbours": {"Mn": "6 F at 2.14 Å [MnF₆ octahedron, angles 81 to 99°]", "F": "3 Mn at 2.14 Å"}, "shortest_distances_of_other_pairs_Å": {"Mn–Mn": 3.71}, "lowest_mixture_of_other_formulas": [{"formula": "Mn7F16", "space_group": "R-3", "share_of_atoms": 0.958, "formation_energy_eV_per_atom": -2.863, "structure_is_from": "Alexandria"}, {"formula": "Mn", "share_of_atoms": 0.042}], "energy_above_that_mixture_meV_per_atom": -201}, "measured": ["Measured on MnF2 (phase not stated): band gap 9.9 eV (polymorph uncertain).", "Measured on MnF2 (rutile, P42/mnm): band gap 9.0 eV.", "Measured on MnF2 (P42/mnm): density 3.98 g/cm³ (single crystal).", "Measured on MnF2 (P42/mnm): density 3.891 g/cm³ (298 K).", "Measured on MnF2 (P42/mnm): density 3.98 g/cm³ (given as specific gravity).", "Measured on MnF2 (P42/mnm): formation enthalpy -2.732 eV/atom (298 K).", "Measured on MnF2 (P42/mnm): formation enthalpy -795.5 kJ/mol (298 K).", "Measured on MnF2 (P42/mnm): formation enthalpy -189 kcal/mol (single crystal, 298 K).", "Measured on MnF2 (P42/mnm): volume 13.11 Å³/atom (diffraction).", "Measured on MnF2 (P42/mnm): volume 13.10 Å³/atom (diffraction)."], "notes_on_the_results": {"notes": ["Through its 6 F, Mn shares corners with 12 Mn (Mn–F–Mn 120°).", "The crystal lies 8 meV per atom above another structure of this formula, a measured one (COD 9007535) in space group P4_2/mnm. That structure has a formation energy of −2.953 eV per atom and 13.2 Å³ per atom, and is listed with 6 atoms in its primitive cell. On its own mesh of k-points, that structure's gap is 3.6 eV in r²SCAN+U (a full calculation may find another magnetic order, and a gap that differs by about 1 eV).", "The lowest calculated mixture of competing phases rests on the fitted energy of Mn, with which that metal's compounds are usually off by 0.1 eV for each of its atoms, and seldom by over 0.3. Alloys and other metal-rich compounds of Mn are left out in r²SCAN+U, and one of them might lower the mixture.", "Occupations of the d shells' natural orbitals, out of 1 for each spin, with U = 1.7 eV on Mn: Mn, majority 1.00 × 3, 0.99 × 2 and minority 0.07 × 2, 0.02 × 3.", "The band gap is indirect, from X to Γ. The least direct gap lies at Γ."]}, "run_times": {"relaxation_and_ground_state": ["The learned potential PET-OMat, first guess at the structure, which DFT may not use (12 atoms): 10 s on 4 vCPUs (AMD EPYC).", "r²SCAN+U single point, 8 runs (spin-polarised): from 6 s (12 atoms, 54 k-points, light settings) to 11 s (12 atoms, 250 k-points) on 4 vCPUs (AMD EPYC), summing to 66 s.", "r²SCAN+U single point, 4 runs (spin-polarised): from 7 s (24 atoms, 64 k-points, light settings) to 10 s (12 atoms, 250 k-points) on 16 vCPUs (AMD EPYC), summing to 35 s.", "r²SCAN+U relaxation (12 atoms, 54 k-points, spin-polarised, 5 steps): 12 s on 4 vCPUs (AMD EPYC).", "r²SCAN+U single point with band energies, 2 runs (12 atoms, 250 k-points, spin-polarised): 7 s (bands at 10 k-points) and 15 s (bands at 135 k-points) on 16 vCPUs (AMD EPYC).", "Together these used 21 vCPU-minutes."]}}